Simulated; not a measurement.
{"property": "core-level binding energies and their shifts (XPS)", "surface": "bare Al(111)", "species": "SiMe2(NMe2)2 (bis(dimethylamino)dimethylsilane), adsorbed whole. 1 of its N is bonded to 1 Al of the surface.", "structure_from": "r²SCAN+rVV10 in our DFT code relaxed it, after a search with a learned potential. It's the lowest structure found in which the adsorbate stays whole, and its reactions, which may lead lower, weren't searched for. In that functional it lies at -0.65 eV from the clean slab and the free adsorbate.", "series": ["Core levels after adsorption of SiMe2(NMe2)2 on the close-packed faces of bare metals, changing the metal"], "slab": "The slab was cut from the bulk crystal, with 4 atomic layers. The lowest 2 are held at the bulk's places. Here its cell has 64 Al, Si, 6 C, 18 H and 2 N in all, on 1.10 nm², which makes 0.91 of the added species per nm².", "definition": "A binding energy is the energy that takes one electron out of that atom's core shell, with the other electrons relaxed and the nuclei held, as in the main line of an X-ray photoelectron spectrum (XPS). It counts from the Fermi level. For a shift from a gas, the clean face's work function is added. A shift is this line less the other, so that a positive one is a higher binding energy. Its initial-state part is the change in the depth of the shell's Kohn–Sham level without a hole, and its final-state part is the rest, which is negative where the hole is better screened. Satellites, multiplets and vibrations are left out.", "method": "Plane-wave PAW DFT in VASP 6.6.1, in r²SCAN, RPBE and PBEsol, all on that one structure, with a cutoff of 450 eV, real-space projectors, Gaussian smearing of 0.15 eV, a Γ-centred 3×3 mesh, and the Coulomb kernel cut off across the vacuum. The PAW files are Al_GW, Si_GW, C, H and N_GW. Each energy is the difference of two self-consistent total energies, with and without the hole (ΔSCF). The hole is spherical and has no spin, and the rest of the core is frozen. The runs have no spin. The electron goes to the Fermi level. Our own classical correction, for a charge and its mirror image with the calculated dipole, takes out the repulsion of the hole's periodic images. Charges are Bader's, from critic2, and count the hole's own. They're only a rough guide to a shift, since a hole makes its atom's basin swell, and the border between two atoms of one element moves easily. So a species' gain of Bader electrons overstates what the hole draws from the slab, most of all where its atom is bonded to the surface. A bond here is a distance within about 0.4 Å of the sum of two covalent radii.", "scale": "The calculation gives only differences, so each functional is made to match one measured line of each element, which no shift depends on: Si 2p3/2 at 107.1 eV in SiH4 gas (our estimate from the 107.3 eV that Ozaki et al., 2016 give for Si 2p, which we take for the doublet's centre); N 1s at 405.52 eV in NH3 gas (as given by Jana and Herbert, 2023); C 1s at 290.84 eV in CH4 gas (as given by Wang and Chong, 2025); Al 2p3/2 at 72.7 eV from the Fermi level in aluminium (as given by Preobrajenski et al., 2021).", "known_errors": "Our lab check was on faces of metals, clean and with atoms or small molecules. r²SCAN missed 19 measured shifts of the substrate's own top atoms by 0.07 eV on average, or 20% of their mean size (RPBE by 0.06 eV and PBEsol by 0.06 eV), and by 0.1 at most, and had the right sign in 15 of the 15 of 0.2 eV or more. It missed 34 binding energies by 0.20 eV on average, or 0.05% (RPBE by 0.26 eV and PBEsol by 0.27 eV), and by 0.7 at most. In a change of those from one species or surface to another it missed by 0.29 eV, or 23% of the changes' mean size. That met our own marks. It had no case like this one, with such a species on this sort of substrate, so these values' errors may be larger. On the molecules by which we chose the PAW files, r²SCAN's shifts differed on average from those of all-electron PySCF, whose whole core relaxes, by 0.18 eV for Si (7%; 6 molecules; 0.11 eV in the final-state part alone), 0.04 eV for N (1%; 8 molecules; 0.02 eV in the final-state part alone), 0.05 eV for C (1%; 10 molecules; 0.03 eV in the final-state part alone) and 0.15 eV for Al (6%; 6 molecules; 0.09 eV in the final-state part alone). In tests on Al, Cu or Ru, a line moved by 0.02 eV on average and 0.07 at most with the holes twice as far apart, at the same coverage (6 holes, in PBEsol); by 0.01 eV on average and 0.02 at most with a finer k-mesh (6 holes, in PBEsol); by 0.04 eV on average and 0.14 at most with a cutoff of 600 eV and exact projectors (6 holes, in r²SCAN). At the top of a tall species the holes' distance moved one by 0.11 eV. No thicker slab of a metal was tested. No shift of a surface species from a free molecule was checked against measurements, and such a one also has the error of the face's vacuum level. The lines are for this coverage, and include the field of the species in the other cells. In three PBEsol tests outside metals, a quarter of the coverage moved a line by 0.14 to 0.37 eV, or 14 to 27% of the species' change to the vacuum level. A line also depends on its structure: bonds 0.02 Å shorter moved one molecule's Hf 4f by 0.22 eV.", "substrate": {"about": "Its own lines are of a hole in a supercell of 64 atoms of the bulk crystal, at the slab's calculated lattice. The scales' crystals have lattices of their own, so even a pure metal's line can differ a little from the one that sets its scale.", "binding_energy_eV": {"Al 2p3/2": {"r²SCAN": 72.65, "RPBE": 72.64, "PBEsol": 72.64}}, "clean_face's_work_function_eV": {"r²SCAN": 4.07, "RPBE": 3.97, "PBEsol": 4.1}, "work_function_with_the_species_in_r²SCAN_eV": 2.69}, "lines": [{"line": "Si 2p3/2", "atom": "Si1", "which_is": "Si in SiMe2(NMe2)2, bonded to 2 N and 2 C", "atoms_like_it_with_itself": 1, "bond_lengths_ang": {"N": [1.72, 1.85], "C": [1.86, 1.86]}, "height_over_the_clean_face's_outermost_heavy_atom_ang": 4.0, "doubt": "With a hole in every cell the work function is under 2 eV, so the species probably draws too many electrons. In one such test, putting the holes twice as far apart cut those by 30%, and the line by 0.11 eV.", "binding_energy_eV": {"r²SCAN": 102.21, "RPBE": 102.17, "PBEsol": 102.07}, "shifts": [{"from": "free SiMe2(NMe2)2's Si bonded to 2 N and 2 C", "eV": {"r²SCAN": 0.34, "RPBE": 0.28, "PBEsol": 0.27}, "initial-state_part_in_r²SCAN_eV": 1.87, "final-state_part_in_r²SCAN_eV": -1.53}], "in_r²SCAN": {"bader_charge_without_and_with_the_hole_e": [2.91, 2.29], "species'_gain_of_bader_electrons_with_the_hole": 0.36, "correction_for_the_hole's_images_already_included_eV": -0.16}}, {"line": "N 1s", "atom": "N2", "which_is": "N in SiMe2(NMe2)2, bonded to 2 C and Si, and to Al of the surface", "atoms_like_it_with_itself": 1, "bond_lengths_ang": {"C": [1.49, 1.49], "Si": [1.85], "surface Al": [2.18]}, "height_over_the_clean_face's_outermost_heavy_atom_ang": 2.9, "doubt": "With a hole in every cell the work function is under 2 eV, so the species probably draws too many electrons. In one such test, putting the holes twice as far apart cut those by 30%, and the line by 0.11 eV.", "binding_energy_eV": {"r²SCAN": 400.07, "RPBE": 400.03, "PBEsol": 400.12}, "shifts": [{"from": "free SiMe2(NMe2)2's N bonded to 2 C and Si", "eV": {"r²SCAN": 0.49, "RPBE": 0.39, "PBEsol": 0.41}, "initial-state_part_in_r²SCAN_eV": 2.77, "final-state_part_in_r²SCAN_eV": -2.28}], "in_r²SCAN": {"bader_charge_without_and_with_the_hole_e": [-1.57, -1.36], "species'_gain_of_bader_electrons_with_the_hole": 0.33, "correction_for_the_hole's_images_already_included_eV": -0.08}}, {"line": "C 1s", "atom": "C3", "which_is": "C in SiMe2(NMe2)2, bonded to 3 H and N", "atoms_like_it_with_itself": 4, "bond_lengths_ang": {"H": [1.09, 1.09, 1.09], "N": [1.49]}, "height_over_the_clean_face's_outermost_heavy_atom_ang": 3.3, "doubt": "With a hole in every cell the work function is under 2 eV, so the species probably draws too many electrons. In one such test, putting the holes twice as far apart cut those by 30%, and the line by 0.11 eV.", "binding_energy_eV": {"r²SCAN": 286.43, "RPBE": 286.35, "PBEsol": 286.31}, "shifts": [{"from": "free SiMe2(NMe2)2's C bonded to 3 H and N", "eV": {"r²SCAN": -0.54, "RPBE": -0.65, "PBEsol": -0.61}, "initial-state_part_in_r²SCAN_eV": 1.57, "final-state_part_in_r²SCAN_eV": -2.11}], "in_r²SCAN": {"bader_charge_without_and_with_the_hole_e": [0.24, -0.83], "species'_gain_of_bader_electrons_with_the_hole": 0.39, "correction_for_the_hole's_images_already_included_eV": -0.06}}, {"line": "N 1s", "atom": "N4", "which_is": "N in SiMe2(NMe2)2, bonded to 2 C and Si", "atoms_like_it_with_itself": 1, "bond_lengths_ang": {"C": [1.45, 1.45], "Si": [1.72]}, "height_over_the_clean_face's_outermost_heavy_atom_ang": 5.6, "doubt": "With a hole in every cell the work function is under 2 eV, so the species probably draws too many electrons. In one such test, putting the holes twice as far apart cut those by 30%, and the line by 0.11 eV. The hole draws much of an electron from the slab, although it lies over 4 Å above the surface. That state may be weak in a spectrum, whose main line would then lie higher.", "binding_energy_eV": {"r²SCAN": 400.3, "RPBE": 400.14, "PBEsol": 400.29}, "shifts": [{"from": "free SiMe2(NMe2)2's N bonded to 2 C and Si", "eV": {"r²SCAN": 0.71, "RPBE": 0.5, "PBEsol": 0.58}, "initial-state_part_in_r²SCAN_eV": 1.69, "final-state_part_in_r²SCAN_eV": -0.98}], "in_r²SCAN": {"bader_charge_without_and_with_the_hole_e": [-1.57, -1.34], "species'_gain_of_bader_electrons_with_the_hole": 0.55, "correction_for_the_hole's_images_already_included_eV": -0.09}}, {"line": "C 1s", "atom": "C5", "which_is": "C in SiMe2(NMe2)2, bonded to 3 H and Si", "atoms_like_it_with_itself": 2, "bond_lengths_ang": {"H": [1.09, 1.09, 1.09], "Si": [1.86]}, "height_over_the_clean_face's_outermost_heavy_atom_ang": 3.6, "doubt": "With a hole in every cell the work function is under 2 eV, so the species probably draws too many electrons. In one such test, putting the holes twice as far apart cut those by 30%, and the line by 0.11 eV.", "binding_energy_eV": {"r²SCAN": 285.06, "RPBE": 285.04, "PBEsol": 285.03}, "shifts": [{"from": "free SiMe2(NMe2)2's C bonded to 3 H and Si", "eV": {"r²SCAN": -0.45, "RPBE": -0.54, "PBEsol": -0.51}, "initial-state_part_in_r²SCAN_eV": 1.35, "final-state_part_in_r²SCAN_eV": -1.8}], "in_r²SCAN": {"bader_charge_without_and_with_the_hole_e": [-0.77, -1.47], "species'_gain_of_bader_electrons_with_the_hole": 0.38, "correction_for_the_hole's_images_already_included_eV": -0.09}}, {"line": "Al 2p3/2", "atom": "Al6", "which_is": "surface Al bonded to 6 Al, and to N of the species", "atoms_like_it_with_itself": 1, "bond_lengths_ang": {"Al": [2.87, 2.87, 2.87, 2.91, 2.91, 2.92], "species N": [2.18]}, "height_over_the_clean_face's_outermost_heavy_atom_ang": 0.7, "binding_energy_eV": {"r²SCAN": 73.13, "RPBE": 73.15, "PBEsol": 73.15}, "shifts": [{"from": "the substrate's own line", "eV": {"r²SCAN": 0.48, "RPBE": 0.51, "PBEsol": 0.51}, "initial-state_part_in_r²SCAN_eV": 0.56, "final-state_part_in_r²SCAN_eV": -0.08}], "in_r²SCAN": {"bader_charge_without_and_with_the_hole_e": [0.52, -0.52], "correction_for_the_hole's_images_already_included_eV": 0.0}}], "agreement_of_the_functionals": {"shifts_whose_sign_they_agree_on": 6, "shifts_whose_sign_they_disagree_on": 0, "their_mean_span": "0.10 eV, or 21% of the shifts' mean size"}, "clean_face's_top_atoms'_binding_energies_in_r²SCAN_eV": ["Al bonded to 9 Al, 0.0 Å deep: 72.58", "Al bonded to 12 Al, 2.3 Å deep: 72.63"], "structure": {"about": "In Å, with z along the outward normal. The atoms with lines are numbered, and the rest of the species and the slab's nearest atoms follow.", "cell_ang": [[11.281, 0.0, 0.0], [-5.641, 9.77, 0.0], [0.0, 0.0, 25.0]], "atoms": ["Si1 0.00 0.00 0.00", "N2 0.94 -1.18 -1.06", "C3 0.53 -2.56 -0.68", "N4 0.27 -0.40 1.65", "C5 -1.81 -0.17 -0.36", "Al6 0.79 -1.02 -3.23", "H -2.38 0.25 0.47", "H -2.08 0.39 -1.26", "H -2.16 -1.20 -0.51", "C 0.63 1.72 -0.30", "H 1.71 1.82 -0.31", "H 0.24 2.37 0.49", "H 0.27 2.10 -1.26", "C 2.38 -1.06 -0.69", "H 0.69 -2.72 0.40", "H -0.52 -2.73 -0.92", "H 1.13 -3.29 -1.23", "H 2.51 -1.18 0.39", "H 2.78 -0.09 -1.01", "H 2.95 -1.84 -1.20", "C -0.53 -1.35 2.39", "C 1.35 0.14 2.45", "H -1.35 -1.74 1.77", "H -0.98 -0.89 3.28", "H 0.06 -2.21 2.73", "H 1.92 0.88 1.89", "H 2.04 -0.64 2.79", "H 0.96 0.64 3.35", "Al -0.60 1.38 -3.97", "Al 2.20 1.38 -3.95", "Al -1.99 -1.05 -3.95", "Al 2.20 -3.46 -3.97", "Al -0.60 -3.46 -3.98", "Al 3.60 -1.04 -3.99", "Al -3.43 1.40 -3.95", "Al 0.79 3.85 -3.94", "Al -0.58 -0.25 -6.25", "Al 2.19 -0.25 -6.26", "Al 0.81 -2.65 -6.26"]}, "run_times": ["the ground state of a slab in VASP, in PBEsol and then RPBE and then r²SCAN (91 atoms): 951 s on 16 vCPUs (AMD EPYC).", "a core hole of a slab in VASP, in PBEsol and then RPBE and then r²SCAN, 6 runs (91 atoms): 520 to 1,114 s each on 16 vCPUs (AMD EPYC, Intel Xeon)."]}